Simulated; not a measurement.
{"formula": "Y2V2O7", "space_group": "P-1", "property": "effective masses", "method": {"name": "r²SCAN+U without spin–orbit coupling or phonons, as the bare bands' conductivity masses, averaged over each edge's carriers at 300 K", "program": "The DFT code and BoltzTraP2 26.3.1"}, "notes": ["A carrier's mass is the harmonic mean over directions.", "The distance to the next band is the least at one k-point, among the states within 0.1 eV of the edge.", "A density-of-states mass is that of one band with both spins which would hold as many carriers.", "The moments are held in their order, which a real crystal may have lost at 300 K. Another order, even of nearly the same energy, can halve or double a heavy mass.", "These masses can depend strongly on the U, and with the same U two codes differed by a quarter in one of our tests. Real carriers in such a crystal may hop as small polarons, which are left out.", "Coordinates of k are in the reciprocal axes of the conventional cell.", "The remaining notes are on the crystal's structure and ground state.", "In our tests on oxides, the gap in r²SCAN with a U missed measured ones by 0.5 eV on average, and was about as often too wide as too narrow.", "r²SCAN+U can choose the wrong magnetic order, or give one to a crystal that really has none.", "With a U, an order of the d orbitals can distort a crystal far more than it really does."], "caution": "Some of these results are doubtful; see the notes after them.", "values": {"electron_mass_mₑ": 7.5, "electron_masses_by_direction_mₑ": {"at 12° from a": 4.5, "at 6° from [01−1]": 9.7, "at 14° from [1−1−1]": 13}, "electron_density_of_states_mass_mₑ": 5.0, "effective_density_of_conduction_states_at_300_K_per_cm3": 2.8e+20, "conduction_bottom_at": "zone-boundary point k = (0, 0.5, 0.5)", "distance_to_the_next_conduction_band_of_its_spin_eV": 0.01, "distance_to_the_conduction_bottom_of_the_other_spin_eV": 0.48, "hole_mass_mₑ": 6.4, "hole_masses_by_direction_mₑ": {"along [10−1]": 3.1, "at 4° from b": 8.0, "at 25° from [101]": 42}, "hole_density_of_states_mass_mₑ": 6.3, "effective_density_of_valence_states_at_300_K_per_cm3": 4e+20, "valence_top_at": "near k = (0.15, 0.48, 0.18)", "distance_to_the_next_valence_band_of_its_spin_eV": 0.0, "distance_to_the_valence_top_of_the_other_spin_eV": 2.85}, "structure": {"cell": {"a": 5.787, "b": 7.261, "c": 8.158, "alpha": 82.98, "beta": 81.17, "gamma": 71.27}, "sites": [["Y", "2i", 0.1805, 0.3525, 0.3456], ["Y", "2i", 0.2016, 0.8407, 0.8437], ["V", "2i", 0.2325, 0.8354, 0.4417], ["V", "2i", 0.2865, 0.3072, 0.8994], ["O", "2i", 0.0521, 0.0851, 0.3514], ["O", "2i", 0.0947, 0.6436, 0.4252], ["O", "2i", 0.1118, 0.1436, 0.9347], ["O", "2i", 0.1259, 0.5468, 0.835], ["O", "2i", 0.4163, 0.3035, 0.08], ["O", "2i", 0.4439, 0.7974, 0.6032], ["O", "2i", 0.483, 0.7788, 0.2488]], "relaxed_in": "r²SCAN+U (U = 1 eV on V)", "starting_structure": "a calculated one from the Materials Project"}, "ground_state": {"method": "r²SCAN+U", "program": "dft", "energy_above_hull_meV_per_atom": 79, "magnetic_order": "ferromagnetic", "kind_of_order_is_decided_in_this_method": false}, "notes_on_the_results": {"notes": ["The gap of these bands, 0.77 eV, is well under HSE06's, 1.63, but HSE06 can overstate the gaps of such compounds, so either may be the nearer.", "The remaining notes are on the crystal's structure and ground state.", "The crystal's relaxation began in space group C2/m with 11 atoms in the primitive cell, and didn't keep that symmetry.", "Another structure of this formula, one from the Materials Project in space group Fd-3m, lies 39 meV per atom below the crystal.", "The magnetic order is undecided, since an order that lay near or below parallel spins in rougher runs has no final run on this structure."], "on_the_method": {"known_error": "We have no test on magnets or on bands as narrow as its electrons' and holes', whose masses depend strongly on the functional and the U, and whose real carriers often hop as small polarons."}}, "run_times": {"this_property": ["r²SCAN+U single point with band energies, 6 runs (22 atoms, 140 k-points, spin-polarised): from 50 s (bands at 1 k-point) to 2.6 min (bands at 320 k-points) on 16 vCPUs (AMD EPYC), summing to 9.7 min.", "BoltzTraP2, band interpolation and Boltzmann transport (22 atoms, 9 bands, 352 irreducible k-points): 7 s on 4 vCPUs (Intel Xeon).", "Together these used 2.6 vCPU-hours."]}}